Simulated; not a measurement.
{"material": "amorphous Si₇₃B₁₆Al₁₁ oxide", "family": "silicate glasses and oxynitrides", "design": {"base": "Si", "second": "Al", "second_percent": 11, "third": "B", "third_percent": 16, "fourth": null, "fourth_percent": 0, "nitrogen": 0}, "nominal_atomic_percent": {"Al": 3.84, "B": 5.58, "O": 65.1, "Si": 25.48}, "method": "One cell of this glass, which learned potentials quenched from the melt and DFT then relaxed. One cell's values scatter about the glass's. Springs kept the hot anions from pairing. So fast a quench leaves more disorder than a real glass has, and the composition may really crystallise or unmix. VASP then calculated the cells in r²SCAN+rVV10 at one k-point, without spin. A cell counts as relaxed if no force is over 0.15 eV/Å. A learned potential proposes how the ions follow a strain or a field, and directions in which it slides are pinned. That can leave one cell's modulus a fifth too high. The moduli are Voigt's averages, an upper bound. Neighbours are counted within 1.32 times the cation's usual distance to its three nearest anions, and their means are over the cations. The mean bond length averages each kind of bond's median. The formation energy is from the elements' crystals and molecules, whose runs had their own cutoff and k-meshes, with no correction. The electrons' responses are plain r²SCAN's. The spectrum is of independent electrons on a finer mesh, with the empty bands raised by HSE06's shift. Tauc's line is fitted where α is 30,000 to 200,000 per cm, and no gap is given where it ends well below the cells' lowest transitions. The index is at 633 nm, from ε∞ in a finite field, with that spectrum's dispersion.", "check_against_measurements": {"summary": "Against measurements on dense films and bulk glasses of oxides and oxynitrides, this method's mean error, and its root-mean-square error in a change, were: density 1% low and 5% (45 cases); Young's modulus 18% low and 21% (29 cases); index 1% high and 3% (34 cases); dielectric constant κ 3% low and 37% (76 cases); Tauc gap 13% low and 23% (31 cases, and 1 with no value). Over amorphous materials of all sorts, they were 1% high and 2% for 50 bond lengths, and 1% high and 13% for 53 coordination numbers. No formation energy or thermal conductivity was compared.", "properties": {"density": {"bar": "met", "least_change_taken_as_resolved": "12%"}, "Young's modulus": {"bar": "missed, with an error in a change of 21% (23% among films), against a bar of 11% and 64% for predicting no change", "least_change_taken_as_resolved": "26%"}, "refractive index": {"bar": "missed, with an error in a change of 4.1% among films, against a bar of 3.5% and 19% for predicting no change", "least_change_taken_as_resolved": "7%"}, "dielectric constant κ": {"bar": "missed, with an error in a change of 37% (45% among films), against a bar of 15% and 90% for predicting no change", "least_change_taken_as_resolved": "57%"}, "Tauc gap": {"bar": "missed, with an error in a change of 23%, against a bar of 9% and 39% for predicting no change", "least_change_taken_as_resolved": "26%"}, "mean bond length": {"bar": "missed, with an error in a change of 2.7% among films, against a bar of 2% and 22% for predicting no change", "least_change_taken_as_resolved": "4%"}, "mean coordination number": {"bar": "missed, with an error in a change of 13% (15% among films), against a bar of 10% and 69% for predicting no change", "least_change_taken_as_resolved": "17%"}}}, "atoms_in_the_cell": {"Al": 4, "B": 6, "O": 67, "Si": 26}, "density_g_per_cm3": 2.262, "youngs_modulus_gpa": 53.158, "mean_coordination": 3.806, "mean_bond_length_angstrom": 1.593, "formation_energy_ev_per_atom": -2.945, "static_dielectric_constant": 4.015, "refractive_index": 1.487, "tauc_gap_ev": 7.496, "bulk_modulus_gpa": 29.521, "shear_modulus_gpa": 22.151, "electronic_dielectric_constant": 2.188, "hse06_gap_between_levels_at_gamma_ev": 6.749, "failures": [], "structure_from_the_learned_potential": {"cubic_cell_side_angstrom": 11.392, "positions_angstrom": {"Al": [[1.975, 11.166, 5.21], [7.016, 1.038, 8.996], [0.106, 3.926, 6.921], [10.182, 3.814, 9.323]], "B": [[1.665, 8.049, 7.634], [5.89, 8.839, 3.243], [10.52, 10.551, 9.389], [8.677, 7.649, 6.397], [2.12, 5.433, 2.557], [0.249, 7.32, 10.914]], "O": [[8.101, 10.816, 1.52], [4.56, 3.239, 10.461], [1.962, 2.984, 10.86], [5.173, 6.361, 1.229], [10.475, 7.384, 10.214], [5.093, 9.614, 6.6], [9.523, 8.576, 5.83], [6.081, 5.488, 5.292], [6.829, 5.724, 7.829], [5.809, 4.455, 2.939], [1.898, 10.475, 0.887], [9.538, 1.517, 1.447], [10.14, 0.856, 5.977], [1.124, 5.262, 3.471], [0.427, 2.728, 1.565], [2.806, 4.765, 9.239], [0.19, 10.372, 10.234], [8.004, 7.425, 9.48], [8.209, 4.388, 4.03], [6.95, 2.171, 10.245], [1.532, 3.103, 6.642], [10.05, 6.114, 3.423], [9.614, 4.118, 1.745], [0.217, 10.089, 5.238], [4.945, 8.715, 9.047], [10.311, 3.015, 10.804], [7.343, 7.642, 6.085], [2.432, 4.463, 1.649], [3.114, 2.21, 8.558], [10.571, 0.197, 8.506], [1.759, 6.814, 8.169], [10.725, 10.497, 1.318], [4.284, 11.084, 1.86], [0.356, 7.42, 4.895], [5.545, 0.483, 5.619], [9.414, 9.72, 9.451], [11.034, 4.963, 5.646], [8.228, 1.185, 7.836], [2.784, 8.779, 7.413], [6.004, 9.858, 4.113], [6.543, 4.243, 0.41], [3.981, 10.487, 10.705], [6.422, 9.662, 11.127], [0.22, 4.713, 8.608], [7.753, 5.941, 1.986], [5.94, 11.145, 9.026], [10.307, 2.782, 7.784], [3.754, 8.586, 1.118], [0.871, 0.784, 4.267], [2.917, 1.877, 1.592], [0.598, 8.281, 0.42], [4.895, 7.906, 3.388], [0.432, 8.542, 7.284], [9.194, 6.748, 7.295], [4.805, 7.085, 6.936], [8.877, 4.887, 9.214], [9.752, 11.322, 3.571], [8.671, 8.56, 0.359], [6.353, 2.9, 5.052], [4.544, 1.718, 3.568], [6.732, 8.696, 2.174], [2.278, 0.55, 6.707], [2.829, 6.592, 2.563], [5.539, 1.883, 1.101], [3.965, 2.521, 6.059], [3.426, 10.428, 4.678], [1.089, 6.263, 10.655]], "Si": [[10.309, 2.864, 1.003], [4.349, 1.311, 2.036], [7.451, 9.448, 0.96], [1.465, 5.634, 9.201], [4.95, 10.421, 5.223], [8.239, 6.137, 8.502], [11.146, 8.597, 5.818], [5.912, 2.863, 11.25], [4.161, 7.331, 2.051], [8.935, 5.142, 2.78], [6.621, 4.309, 4.341], [0.489, 9.912, 0.374], [4.396, 8.532, 7.534], [6.305, 5.278, 1.618], [5.081, 1.916, 5.076], [10.861, 0.157, 4.707], [5.338, 10.001, 9.961], [1.925, 3.024, 1.091], [3.477, 10.146, 0.812], [11.35, 5.909, 4.391], [9.542, 0.002, 1.958], [2.694, 2.071, 6.985], [9.785, 1.212, 7.511], [9.126, 8.298, 10.229], [6.242, 6.485, 6.526], [3.126, 3.263, 9.766]]}}, "structure_relaxed_by_dft": {"cubic_cell_side_angstrom": 11.317, "positions_angstrom": {"Al": [[1.98, 11.104, 5.181], [6.922, 1.001, 8.815], [0.107, 3.949, 6.922], [10.08, 3.817, 9.29]], "B": [[1.59, 8.049, 7.684], [5.848, 8.78, 3.21], [10.478, 10.496, 9.3], [8.59, 7.605, 6.324], [2.089, 5.343, 2.528], [0.159, 7.25, 10.947]], "O": [[7.986, 10.785, 1.507], [4.553, 3.303, 10.448], [1.981, 2.856, 10.777], [5.155, 6.263, 1.209], [10.387, 7.358, 10.13], [5.069, 9.488, 6.553], [9.451, 8.522, 5.753], [6.037, 5.432, 5.207], [6.745, 5.671, 7.757], [5.831, 4.347, 2.888], [1.87, 10.379, 0.919], [9.358, 1.607, 1.515], [10.135, 0.925, 5.914], [1.084, 5.199, 3.44], [0.439, 2.564, 1.545], [2.748, 4.774, 9.262], [0.224, 10.255, 10.131], [7.902, 7.425, 9.383], [8.217, 4.354, 4.001], [6.894, 2.146, 10.051], [1.533, 3.124, 6.656], [9.98, 6.18, 3.456], [9.704, 4.19, 1.758], [0.234, 10.055, 5.23], [4.847, 8.596, 8.982], [10.234, 2.998, 10.753], [7.253, 7.593, 6.017], [2.397, 4.359, 1.633], [3.234, 2.266, 8.463], [10.547, 0.238, 8.442], [1.708, 6.948, 8.451], [10.607, 10.559, 1.231], [4.318, 10.925, 1.814], [0.428, 7.414, 4.879], [5.534, 0.464, 5.681], [9.345, 9.699, 9.35], [10.978, 4.99, 5.651], [8.176, 1.135, 7.707], [2.709, 8.713, 7.299], [5.994, 9.796, 4.085], [6.62, 4.169, 0.391], [3.894, 10.407, 10.591], [6.348, 9.612, 11.016], [0.191, 4.738, 8.599], [7.732, 5.92, 1.973], [5.845, 11.042, 8.89], [10.218, 2.809, 7.751], [3.714, 8.464, 1.041], [0.912, 0.793, 4.197], [2.966, 1.805, 1.614], [0.479, 8.232, 0.518], [4.837, 7.857, 3.351], [0.347, 8.478, 7.289], [9.104, 6.704, 7.229], [4.699, 6.981, 6.85], [8.775, 4.883, 9.196], [9.686, 11.248, 3.547], [8.612, 8.545, 0.337], [6.387, 2.853, 5.06], [4.695, 1.607, 3.512], [6.671, 8.625, 2.13], [2.27, 0.565, 6.682], [2.81, 6.495, 2.528], [5.571, 1.794, 1.018], [3.922, 2.515, 5.909], [3.431, 10.378, 4.643], [0.951, 6.128, 10.786]], "Si": [[10.253, 2.86, 1.028], [4.412, 1.224, 1.991], [7.372, 9.408, 0.929], [1.4, 5.634, 9.298], [4.946, 10.341, 5.207], [8.143, 6.111, 8.439], [11.072, 8.564, 5.788], [5.928, 2.826, 11.132], [4.131, 7.241, 2.013], [8.931, 5.163, 2.776], [6.628, 4.244, 4.301], [0.452, 9.863, 0.379], [4.312, 8.429, 7.461], [6.314, 5.206, 1.584], [5.112, 1.872, 5.041], [10.82, 0.191, 4.649], [5.253, 9.913, 9.852], [1.936, 2.903, 1.087], [3.441, 10.033, 0.783], [11.3, 5.913, 4.382], [9.417, 0.064, 1.947], [2.71, 2.088, 6.924], [9.742, 1.233, 7.443], [9.046, 8.279, 10.127], [6.159, 6.425, 6.447], [3.139, 3.263, 9.715]]}}, "run_times": ["melt and quench on the learned potential PET-MAD-S 1.6 (with VASP's single points, to correct its pressure), 6 runs (98 to 103 atoms): 6,280 to 9,338 s each on 4 vCPUs (AMD EPYC).", "r²SCAN+rVV10 relaxation in VASP, 6 runs (98 to 103 atoms): 239 to 995 s each on 16 vCPUs (AMD EPYC, Intel Xeon).", "r²SCAN response to a field in VASP, 4 runs (98 to 103 atoms): 635 to 1,564 s each on 16 vCPUs (AMD EPYC, Intel Xeon).", "r²SCAN response to a field in VASP (again, by damped steps, as the Born charges had missed their sum rule), 2 runs (98 to 103 atoms): 983 to 3,842 s each on 16 vCPUs (AMD EPYC, Intel Xeon).", "r²SCAN+rVV10 force constants in VASP, 4 runs (98 to 103 atoms): 253 to 981 s each on 16 vCPUs (AMD EPYC).", "r²SCAN+rVV10 elastic constants in VASP, 6 runs (98 to 103 atoms): 817 to 1,053 s each on 16 vCPUs (AMD EPYC, Intel Xeon).", "HSE06 levels in VASP, 4 runs (98 to 103 atoms): 89 to 141 s each on 16 vCPUs (AMD EPYC, Intel Xeon).", "r²SCAN optical spectrum in VASP, 4 runs (98 to 103 atoms): 382 to 762 s each on 16 vCPUs (AMD EPYC, Intel Xeon)."]}